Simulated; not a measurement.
{"formula": "Sr2MoO4", "space_group": "Immm", "property": "Raman spectrum", "method": {"name": "harmonic modes at Γ, from force constants by displacements in r²SCAN+U", "program": "The DFT code, with our own scripts for the modes and their symmetries", "known_error": "In our tests on 8 metals, half of 23 measured Raman lines were met within 2.1%, but three were 13 to 15% off."}, "notes": ["The lines' areas aren't calculated.", "The magnetic order has less symmetry than the atoms, and the modes are averaged over its domains, so any splitting that it causes is left out.", "Scattering by magnons is left out.", "The k-points can move a metal's low modes far: in our tests a denser mesh raised one by half in one metal, and made a large imaginary one real in another.", "Wavevectors q are in the reciprocal axes of the conventional cell.", "The remaining notes are on the crystal's structure and ground state.", "r²SCAN+U can choose the wrong magnetic order, or give one to a crystal that really has none.", "With a U, an order of the d orbitals can distort a crystal far more than it really does."], "caution": "Some of these results are doubtful; see the notes after them.", "structure": {"cell": {"a": 3.89, "b": 4.021, "c": 12.801}, "sites": [["Sr", "4i", 0, 0, 0.352], ["Mo", "2a", 0, 0, 0], ["O", "2b", 0, 0.5, 0.5], ["O", "2d", 0.5, 0, 0.5], ["O", "4i", 0, 0, 0.1632]], "relaxed_in": "r²SCAN+U (U = 2.7 eV on Mo)", "starting_structure": "a calculated one from the Materials Project"}, "values": {"lines_allowed_by_symmetry": 6, "strongest_line_cm-1": null, "strongest_line_percent_of_area": null, "strongest_line_efficiency_1e-9_per_cm_per_sr": null, "total_efficiency_1e-9_per_cm_per_sr": null, "lines": [{"frequency_cm-1": 98, "symmetry": "B2g", "kinetic_energy_and_motion": "Sr 97%"}, {"frequency_cm-1": 99, "symmetry": "B3g", "kinetic_energy_and_motion": "Sr 97%"}, {"frequency_cm-1": 195, "symmetry": "Ag", "kinetic_energy_and_motion": "Sr 100%"}, {"frequency_cm-1": 209, "symmetry": "B3g", "kinetic_energy_and_motion": "O 97%"}, {"frequency_cm-1": 226, "symmetry": "B2g", "kinetic_energy_and_motion": "O 97%"}, {"frequency_cm-1": 563, "symmetry": "Ag", "kinetic_energy_and_motion": "O 100%; stretches Mo–O"}], "optical_modes_by_where_symmetry_allows_them": {"Raman": "2Ag + 2B2g + 2B3g", "infrared": "4B1u + 4B2u + 4B3u"}}, "ground_state": {"method": "r²SCAN+U", "program": "dft", "energy_above_hull_meV_per_atom": 6, "magnetic_order": "antiferromagnetic", "kind_of_order_is_decided_in_this_method": false}, "notes_on_the_results": {"notes": ["In r²SCAN+U the crystal has no gap, so any laser would be in resonance.", "Its harmonic spectrum, by frozen waves, has a mode of 893i cm⁻¹ at q = (1/2, 1/2, 0), so the crystal may distort at 0 K, and all of this is for the undistorted structure. With a Hubbard U, so large an imaginary mode probably means that the electrons' calculated state is itself unstable, or nearly so, to an order of charges or orbitals that its cell or symmetry leaves out. It then doesn't show that the real crystal distorts. The numbers here are for that same state, and may be far off. r²SCAN can invent an imaginary mode in a magnetic metal: in our test it gave a stable ferromagnet (hcp Co) a large one, in two programs.", "The remaining notes are on the crystal's structure and ground state.", "The crystal's relaxation began in space group I4/mmm with 7 atoms in the primitive cell, and didn't keep that symmetry.", "The magnetic order is undecided, since the states that were compared may fill their orbitals differently.", "Against the structure on which the magnetic orders were first compared, the lowest one's relaxation strains the crystal by up to 1.7%.", "The crystal comes out as a metal with its U, which suits insulators: a U favours moments, and an order of charges or orbitals that would open a gap can be missed."]}, "run_times": {"this_property": ["r²SCAN+U finite-difference Γ-point phonons with their ground state (14 atoms, 480 k-points, spin-polarised): 43 min on 16 vCPUs (AMD EPYC)."]}}